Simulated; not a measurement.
{"formula": "KNa2NiO2", "space_group": "P2_1/c", "property": "refractive index and optical absorption", "method": {"name": "r²SCAN by independent particles, moved to HSE06's gap, without excitons, local fields, phonons or spin–orbit coupling", "program": "dft", "known_error": "We have no test on magnets, and in our tests on 54 other crystals with direct gaps over 1.2 eV, it missed the refractive index measured below the gap by 3% on average."}, "notes": ["The onsets share the error of HSE06's gap. In our tests on 44 magnetic insulators of 3d metals, HSE06 missed the measured gap, mostly an edge of absorption, by 0.7 eV on average, and was usually too wide.", "Coordinates of k are in the reciprocal axes of the conventional cell.", "The remaining notes are on the crystal's structure and ground state.", "r²SCAN can choose the wrong magnetic order, or give one to a crystal that really has none."], "caution": "Some of these results are doubtful; see the notes after them.", "structure": {"cell": {"a": 5.752, "b": 12.409, "c": 6.253, "beta": 117.91}, "sites": [["K", "4e", 0.1227, 0.129, 0.3096], ["Na", "4e", 0.4377, 0.7465, 0.7119], ["Na", "4e", 0.4835, 0.0019, 0.7641], ["Ni", "4e", 0.0026, 0.1233, 0.7611], ["O", "4e", 0.3384, 0.6135, 0.9285], ["O", "4e", 0.3444, 0.1377, 0.9503]], "relaxed_in": "r²SCAN", "starting_structure": "a calculated one from the Materials Project"}, "values": {"refractive_index_at_long_wavelengths": 1.74, "electronic_permittivity": 3.03, "refractive_index_at_589_nm": 1.79, "refractive_index_at_589_nm_by_polarisation": {"along b": 1.76, "at 8° from c": 1.77, "nearly perpendicular to the bc plane": 1.82}, "birefringence_at_long_wavelengths": 0.05, "birefringence_at_589_nm": 0.057, "abbe_number": 21, "onset_of_direct_absorption_at_1_per_μm_eV": 3.3, "onset_above_band_gap_eV": 0.18, "onset_of_direct_absorption_at_10_per_μm_eV": 3.34, "direct_absorption_at_589_nm_per_μm": 0, "efficiency_of_an_ideal_solar_cell_0.5_μm_thick_by_direct_absorption_percent": 0.9}, "ground_state": {"method": "r²SCAN", "program": "dft", "energy_above_hull_meV_per_atom": 21, "magnetic_order": "antiferromagnetic"}, "notes_on_the_results": {"notes": ["Every transition is moved up by 2.31 eV, which makes the least direct gap 3.30 eV, as in HSE06. The band gap in HSE06 is 3.12 eV, and without phonons nothing is absorbed between the two.", "The transition across r²SCAN's least direct gap, at the zone-boundary point k = (0.5, 0, −0.5), is forbidden or nearly so: its Kane energy 2|p|²/m is under 0.01 eV. The first transition at that point whose mean Kane energy is 1 eV or more lies 1.93 eV higher. But absorption is strong just above that gap, so the transition across the least direct gap doesn't describe the edge.", "Some polarisation reaches 1 per μm at 3.30 eV, but from 3.44 to 3.80 eV none does, and only at 3.87 eV do they all. The first polarisation lies at 56° from c and the last at 7° from c, 63° apart. In between, the strongest absorption falls back to 0.00 per μm, at 3.57 eV.", "Up to 10 eV, the mean ε₂, smoothed, has peaks of 0.22 at 3.9 eV, 2.0 at 5.3 eV, 6.5 at 6.4 eV and 2.7 at 9.2 eV.", "Sunlight (AM1.5G) offers 1.3 mA/cm² above the band gap of 3.12 eV, of which a film 500 nm thick on a mirror, with no reflection at its front, absorbs 0.3 by direct transitions. With only the radiative loss of a perfect absorber with that gap, a film's efficiency would be 0.9%. That is as uncertain as the absorption near the edge.", "The shift exceeds the gap that it corrects, so the strength of the absorption near the edge is uncertain. Where that absorption is strong, the index is uncertain too, even at long wavelengths. In a magnet one shift for all transitions is crude, and those within an ion's own shell, which colour many such crystals, are missing.", "A weaker band lies below the main absorption, and the onset at 1 per μm may be either's.", "The remaining notes are on the crystal's structure and ground state.", "The crystal's relaxation began in space group Cmce with 24 atoms in the primitive cell, and didn't keep that symmetry.", "The pattern of the opposed spins is in doubt, since the order that was lowest in rougher runs seems to lack a change of structure by which the ground state gained.", "Without a U, the gap in r²SCAN of a compound with moments on an open d shell can be several times too narrow."]}, "run_times": {"this_property": ["HSE06 single point with band energies (24 atoms, 24 k-points, bands at 5 k-points, spin-polarised): 3.7 min on 16 vCPUs (AMD EPYC).", "r²SCAN single point with independent-particle optics, 2 runs (24 atoms, 120 k-points, spin-polarised): 3.9 min (1 k-point for the optics, 52 empty bands) and 45 min (101 empty bands) on 16 vCPUs (AMD EPYC).", "Together these used 14 vCPU-hours."]}}